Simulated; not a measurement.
{"formula": "MgTiO3", "space_group": "R-3", "property": "phonon-limited carrier mobility", "of": {"carriers": "electrons"}, "method": {"name": "Iterated Boltzmann equation with all phonons and electron–phonon matrix elements in PBEsol at the structure given, dipoles and quadrupoles included, on bands that our own script fitted to HSE06's, without spin–orbit coupling", "program": "ABINIT 10.8.3, and our DFT code for HSE06's bands", "known_error": "It leaves out defects and polarons, and in our tests on oxides of early transition metals, for KTaO₃'s and anatase's electrons, it gave five and eight times the measured mobilities."}, "notes": ["The conductivity mass is the harmonic mean over three axes.", "Values without an axis are means over directions.", "The acoustic phonons' share is that of the resistivity's mean over directions, on the coarser mesh of wavevectors.", "The remaining notes are on the crystal's structure and ground state.", "In a wide-gap oxide of Ti, V, Nb, Ta, Mo or W, the gap in r²SCAN is typically 0 to 15% below the measured edge of absorption, by our tests."], "caution": "Some of these results are doubtful; see the notes after them.", "structure": {"cell": {"a": 5.054, "c": 13.879}, "sites": [["Mg", "6c", 0, 0, 0.1454], ["Ti", "6c", 0, 0, 0.356], ["O", "18f", 0.0177, 0.3717, 0.92]], "relaxed_in": "r²SCAN", "starting_structure": "a measured one from the Crystallography Open Database"}, "values": {"drift_mobility_300K_cm2_per_V_s": 2.0, "drift_mobility_by_axis_300K_cm2_per_V_s": {"a": 2.5, "c": 0.92}, "weighted_mobility_300K_cm2_per_V_s": 140, "diffusion_coefficient_300K_cm2_per_s": 0.052, "momentum_relaxation_time_300K_fs": 5.2, "acoustic_branches_share_of_resistance_to_nearest_5_percent": 10, "conductivity_mass_300K_in_electron_masses": 4.6, "conductivity_mass_by_axis_300K_in_electron_masses": {"a": 3.6, "c": 10}, "density_of_states_mass_of_all_valleys_300K_in_electron_masses": 17, "effective_density_of_states_300K_1e19_per_cm3": 180, "modelled_seebeck_coefficient_at_1e18_per_cm3_300K_microvolt_per_K": -780, "modelled_highest_power_factor_300K_microwatt_per_cm_K2": 9.9, "electronic_permittivity": 4.1, "static_permittivity": 18.6, "highest_phonon_energy_meV": 104}, "measured": ["The measured static permittivity is 18.2, by microwave dielectric measurement, on a polycrystal (Mali et al., Journal of Materials Chemistry C, 2024).", "A static permittivity can change greatly with temperature where a phonon is soft."], "ground_state": {"method": "r²SCAN", "program": "our DFT code", "energy_above_hull_meV_per_atom": 0, "magnetic_order": "none"}, "notes_on_the_results": {"notes": ["At their thermal speed the carriers would travel less than 0.5 nm between collisions, so transport in bands, which the calculation assumes, doesn't hold.", "The electrons lie in six valleys near k = (0.17, 0.33, 0.58) in the cell's reciprocal vectors. The valleys' places and number are PBEsol's.", "The permittivities are PBEsol's, with its gap widened by 1.67 eV, as much as HSE06 widens it between PBEsol's edges. 1/ε∞ − 1/ε₀, together with the polar phonons' energy, sets how strongly those of long wavelength scatter. At shorter wavelengths the scattering keeps more of PBEsol's own screening.", "The Seebeck coefficient and the power factor are from a model with these carriers alone, in which the conductivity is a power of the energy, fitted to the Boltzmann equation's solution. The power factor is the highest within the doping that the model covers, at about 10²¹ per cm³. The model leaves out scattering by dopants, screening by their carriers, and phonon drag. In our tests on 19 samples of seven crystals, within the doping that it covers, it gave 0.3 to 1.4 times the measured Seebeck coefficients, and typically 0.8 times. It gave 1.2 to 6 times four measured power factors. Whether a crystal with so wide a gap can be doped that far isn't calculated. With a third as many wavevectors the power factor is 11% higher. On that mesh the mobility changes the other way, so the difference comes from the model's fitted exponent or the density-of-states mass.", "With PBEsol's own bands (conductivity mass 4.7 mₑ) and electronic permittivity (4.7), the mobility would be about the same. With a third as many wavevectors for the carriers, the mobility is 10% lower, so a finer mesh would probably raise it further. That is for the mean. The coarser mesh gives 2.2 in the basal plane and 0.97 along c.", "The electrons are so heavy that they may be trapped as polarons and hop. Their mobility would then be far lower than this.", "So large a static permittivity rests on soft harmonic phonons, in a functional that didn't relax the structure, and may be far off. Seven such crystals got 0.5 to 4.7 times their measured values, and typically 1.2 times."]}, "run_times": {"this_property": ["ABINIT, PBEsol search for band valleys with its ground state (10 atoms): 8.0 min on 32 vCPUs (AMD EPYC).", "ABINIT, PBEsol DFPT electron–phonon coupling with its ground state and iterative Boltzmann mobilities (10 atoms, 3×3×3 q-mesh, k-meshes up to 12×12×12 near the band edge): 3.2 h on 60 vCPUs (Intel Xeon)."]}}